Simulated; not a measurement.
{"formula": "ZrTiPd2Cu2In2", "space_group": "P-4m2", "property": "optical response and colour of a metal", "method": {"name": "r²SCAN", "program": "dft", "known_error": "In our tests on 21 metals, its reflectance near 633 nm missed the measured one by 4 percentage points in the median, but by 19 to 28 in copper, TiN and AuAl₂, and in an earlier test by 38 in VN."}, "notes": ["The spectrum is that of independent particles, without local fields or spin–orbit coupling. The free electrons' damping isn't calculated, but taken as 0.1 eV. The transitions between bands are smeared by 0.1 eV, and their lifetimes, which would smooth peaks and dips, are left out.", "A reflectance is a flat surface's at normal incidence, and the colour is that of its mirror reflection in daylight. They and ε are means over polarisations. The film is free-standing and has that mean ε, and the sunlight is AM1.5G. The sphere is far smaller than the wavelength, and a value for a range is a mean over photon energy. The dip is the lowest clear local minimum from 390 to 750 nm, and its place is only rough.", "r²SCAN puts the filled d bands of Cu too high, so any transitions from them begin too low, in a true metal by some tenths of an eV.", "The lowest plasmon is taken as the first energy at which ε₁ rises through zero with an ε₂ under 2, or under 5 if that zero is sharp. The strongest peak of energy loss can lie far higher. Over 8 eV ε₁ often grazes zero, so the plasmon can be many eV wide, and another zero could have counted. Its energy hasn't been tested against measurement."], "values": {"unscreened_plasma_energy_of_free_electrons_eV": 3.47, "least_unscreened_plasma_energy_over_polarisations_eV": 3.4, "polarisation_of_plasmon_and_onset": "none, as they are those of the mean ε", "lowest_plasmon_eV": 13.22, "interband_onset_eV": null, "reflectance_percent": {"450 nm": 39, "550 nm": 42, "633 nm": 44, "650 nm": 46}, "permittivity_at_633_nm": {"ε1": 2.5, "ε2": 13}, "dip_in_reflectance": {"wavelength_nm": 470, "reflectance_percent": 38}, "interband_ε2": {"0.5 eV": 18, "0.75 eV": 28, "1 eV": 38, "1.25 eV": 32, "1.5 eV": 21, "2 eV": 13, "3 eV": 13, "5 eV": 10}, "colour_CIELAB": {"L*": 71, "a*": 1, "b*": 4, "C*": 4}, "sunlight_absorbed_by_an_opaque_piece_percent": 49, "daylight_through_a_10_nm_film_percent": 33, "width_of_hyperbolic_range_eV": 0.0, "absorption_of_a_small_sphere_in_water_um2_per_um3": {"400 to 700 nm": 14, "700 to 1350 nm": 5.8}, "mean_interband_ε2_from_800_to_2500_nm": 30}, "structure": {"cell": {"a": 4.519, "c": 6.431}, "sites": [["Zr", "1a", 0, 0, 0], ["Ti", "1c", 0.5, 0.5, 0.5], ["Pd", "2g", 0, 0.5, 0.2605], ["Cu", "2g", 0, 0.5, 0.7349], ["In", "1b", 0.5, 0.5, 0], ["In", "1d", 0, 0, 0.5]], "relaxed_in": "r²SCAN", "starting_structure": "a calculated one from the Open Quantum Materials Database"}, "ground_state": {"method": "r²SCAN", "program": "dft", "energy_above_hull_meV_per_atom": 11, "magnetic_order": "none"}, "notes_on_the_results": {"notes": ["The free electrons' plasma energy is 3.47 eV (3.5 across c and 3.4 along c). The mean ε₁ first rises through zero at 0.49 eV, but with an ε₂ of 27 that is too damped to count as a plasmon. The lowest zero that is sharp, or has little loss, is the plasmon at 13.22 eV.", "Up to 8 eV, the mean ε₂ of the transitions between bands has local peaks of 38 at 1.0 eV and 17 at 4.2 eV. It is already over 1 at 0.3 eV, the lowest energy that is looked at, so no onset is given. A clear window, in which it stays under 1 just above the plasmon, is looked for only where the plasmon lies under 5 eV.", "The absorption of a small sphere of it in water has no strong, clear peak between 0.5 and 5 eV, but rises to 52 μm² per μm³ by 5 eV. The sphere's plasmon needs ε₁ near −3.5 and a small ε₂.", "From 4.17 eV to 4.28 eV, ε₁ is negative for one polarisation and positive for another. But to count as hyperbolic it has to be larger in size than ε₂ in both, and no such range is 0.05 eV wide. Within that stretch it comes nearest at 4.22 eV, where ε is 0.89 + 17i across c and −1.1 + 17i along c."]}, "run_times": {"this_property": ["r²SCAN single point with independent-particle optics (8 atoms, 490 k-points, 245-point k-mesh for the optics, 124 bands, k·p interpolation between the k-points): 64 s on 4 vCPUs (AMD EPYC)."]}}